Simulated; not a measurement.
{"formula": "Sc2Ta4Al3C3", "space_group": "C2/c", "property": "relaxed structure and formation energy", "method": {"name": "r²SCAN", "program": "dft", "known_error": "On alloys and other crystals with few anions or none in our tests, it missed measured formation enthalpies by 0.05 eV per atom and volumes by 1.5% on average. Its competing phases and elements may have used any of our builds. Put on one zero, their energies agreed within 0.13 meV per atom in nine of ten, but about one magnetic run in fifty ended in another state."}, "notes": ["A learned potential took the relaxation's first steps, and DFT finished it. No distortion of lower symmetry was looked for, except any that an order of spins or orbitals brings, so the crystal may be unstable against one.", "The values with spin–orbit coupling rest on a further run, with no atom moved. All the others leave it out.", "The hull is built from a list of measured and predicted phases of these elements, in the same method. Most of those were relaxed by a learned potential and then loosely by DFT, which in a few left the potential's cell as it was.", "In our tests the cohesive energies of 22 transition metals missed by 0.4 eV per atom on average, and a compound carries its elements' errors in proportion.", "The states at the Fermi level are averaged over about 0.1 eV.", "A label such as Ta1 counts that element's sites, in the structure's order.", "The formation energy is relative to hcp Sc (ferromagnetic in r²SCAN, unlike the real metal; the moments lower that metal by about 40 meV per Sc atom), bcc Ta, fcc Al and graphite.", "Our list of phases has no other structure of this formula, so none was compared."], "structure": {"cell": {"a": 9.511, "b": 5.486, "c": 14.339, "beta": 103.19}, "sites": [["Sc", "8f", 0.0444, 0.0799, 0.8975], ["Ta", "8f", 0.1113, 0.4075, 0.0821], ["Ta", "8f", 0.2265, 0.4206, 0.418], ["Al", "4e", 0, 0.4407, 0.25], ["Al", "8f", 0.2372, 0.1513, 0.2514], ["C", "4c", 0.25, 0.25, 0], ["C", "8f", 0.0847, 0.2538, 0.4999]], "relaxed_in": "r²SCAN", "before_relaxation": {"source": "a calculated one from the Open Quantum Materials Database", "space_group": "C2/c", "cell": {"a": 9.541, "b": 5.504, "c": 14.384, "beta": 103.11}, "sites": [["Sc", "8f", 0.0451, 0.0801, 0.8978], ["Ta", "8f", 0.1113, 0.4077, 0.0823], ["Ta", "8f", 0.2264, 0.4206, 0.4177], ["Al", "4e", 0, 0.4504, 0.25], ["Al", "8f", 0.2328, 0.1474, 0.2514], ["C", "4c", 0.25, 0.25, 0], ["C", "8f", 0.0844, 0.2533, 0.5]]}}, "values": {"formation_energy_eV_per_atom": -0.669, "energy_above_hull_meV_per_atom": 0, "cohesive_energy_eV_per_atom": 6.79, "band_gap_eV": 0.0, "states_at_fermi_level_per_eV_per_atom": 0.56, "unenhanced_sommerfeld_coefficient_mJ_per_K2_per_mol_of_atoms": 1.31, "density_g_per_cm3": 8.49, "volume_Å3_per_atom": 15.18, "magnetic_order": "none", "formation_energy_with_spin_orbit_eV_per_atom": -0.67, "band_gap_with_spin_orbit_eV": 0.0, "states_at_fermi_level_with_spin_orbit_per_eV_per_atom": 0.57, "dimensions_of_bonding": 3, "is_polar": false, "nearest_neighbours_Å": {"Ta–C": 2.14, "Sc–C": 2.32, "Al–Al": 2.76}, "neighbours": {"Sc": "3 C (1 at 2.32, 1 at 2.33 and 1 at 2.35 Å), 8 Ta (2 at 3.10, 2 at 3.14 and 4 at 3.22 Å), 6 Al at 3.28 to 3.61 Å and 1 Sc at 3.36 Å", "Ta1 and Ta2": "3 C at 2.14 to 2.18 Å, 3 Al at 2.82 to 2.85 Å, 5 Ta at 2.96 to 3.21 Å and 4 Sc at 3.10 to 3.22 Å", "Al1": "4 Al at 2.76 Å, 4 Ta (2 at 2.84 and 2 at 2.85 Å) and 4 Sc (2 at 3.34 and 2 at 3.52 Å)", "Al2": "4 Al at 2.76 Å, 4 Ta (1 at 2.82 and 3 at 2.83 Å) and 3 Sc (1 at 3.28, 1 at 3.33 and 1 at 3.51 Å)", "C1 and C2": "4 Ta at 2.14 to 2.18 Å and 2 Sc at 2.32 to 2.35 Å [CTa₄Sc₂ octahedron, angles 86 to 96°]"}, "lowest_mixture_of_other_formulas": [{"formula": "ScAl2", "space_group": "Fd-3m", "share_of_atoms": 0.375, "formation_energy_eV_per_atom": -0.53, "structure_is_from": "the Materials Project"}, {"formula": "Ta2C", "space_group": "P-3m1", "share_of_atoms": 0.375, "formation_energy_eV_per_atom": -0.698, "structure_is_from": "the Materials Project"}, {"formula": "ScTa2C3", "space_group": "Immm", "share_of_atoms": 0.25, "formation_energy_eV_per_atom": -0.83, "structure_is_from": "Alexandria"}], "energy_above_that_mixture_meV_per_atom": 0}, "notes_on_the_results": {"notes": ["Through its 3 C, Sc shares edges with 1 Sc and 2 Ta, and corners with 1 Sc (Sc–C–Sc 180°) and 8 Ta. Through its 3 C, each Ta shares edges with 1 Sc and 2 Ta, and corners with 4 Sc and 5 Ta (Ta–C–Ta 92 to 180°). That count leaves out Al.", "The relaxed crystal is itself among the listed phases, one from OQMD.", "No lower state came from starting with parallel or opposed spins. The relaxation ended with a net 0.53 μB in its cell of 24 atoms, which counts as only a trace, so the final run had no spin."]}, "run_times": {"relaxation_and_ground_state": ["The learned potential PET-MAD, first guess at the structure, which DFT may not use (24 atoms): 18 s on 4 vCPUs (AMD EPYC).", "r²SCAN single point, 12 runs: from 9 s (24 atoms, 98 k-points, light settings) to 49 s (48 atoms, 60 k-points, spin-polarised, light settings) on 16 vCPUs (AMD EPYC), summing to 4.3 min.", "r²SCAN relaxation, 2 runs (24 atoms, 120 k-points, spin-polarised, 5 steps): 66 to 78 s each on 16 vCPUs (AMD EPYC).", "r²SCAN single point with band energies (24 atoms, 144 k-points, bands at 164 k-points): 33 s on 16 vCPUs (AMD EPYC).", "r²SCAN single point with density of states (24 atoms, 54 k-points, 432-point k-mesh for the density of states): 19 s on 16 vCPUs (AMD EPYC).", "r²SCAN+SOC single point with density of states (24 atoms, 54 k-points, 432-point k-mesh for the density of states): 72 s on 16 vCPUs (AMD EPYC).", "Together these used 2.4 vCPU-hours."]}}